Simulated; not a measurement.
{"formula": "PuHfF6", "space_group": "Fm-3m", "property": "band gap", "method": {"name": "HSE06, without phonons or spin–orbit coupling", "program": "dft", "known_error": "We have no test on such magnets, and in our tests on four magnetic dioxides of actinides HSE06 missed the measured gap by 0.3 eV on average."}, "notes": ["HSE06 with spin–orbit coupling isn't set up here for magnets.", "Spin–orbit coupling, which is left out, splits a partly filled f shell, and may change this gap markedly.", "The remaining notes are on the crystal's structure and ground state.", "A partly filled 5f shell has several states in r²SCAN, and a calculation can end in one that is up to 0.1 eV per atom above the lowest, with another gap and another ranking of the magnetic orders. In our tests, r²SCAN's volumes for metals with moments on plutonium ran from 6% too small to 10% too large.", "The ground state's moments on plutonium are the spins alone, without the orbital moments that spin–orbit coupling brings. The real moments on plutonium, and their order, may be quite different, and in many such metals they vanish.", "DFT can miss strong correlation in the 5f bands of plutonium, so the real states at the Fermi level may be quite different.", "Without a U, r²SCAN can turn an insulating oxide or halide with moments into a metal.", "r²SCAN can give a metal moments that are too large, or that the real one lacks, and can choose the wrong order."], "caution": "Some of these results are doubtful; see the notes after them.", "structure": {"cell": {"a": 8.917}, "sites": [["Pu", "4a", 0, 0, 0], ["Hf", "4b", 0.5, 0.5, 0.5], ["F", "24e", 0.2746, 0, 0]], "relaxed_in": "r²SCAN", "starting_structure": "a calculated one from the Alexandria database"}, "values": {"band_gap_eV": 0.61, "gap_type": "direct", "valence_top_at": "Γ", "conduction_bottom_at": "Γ", "least_direct_gap_eV": 0.61, "band_gap_with_spin_orbit_eV": null}, "ground_state": {"method": "r²SCAN", "program": "dft", "energy_above_hull_meV_per_atom": 171, "band_gap_eV": 0.0, "band_gap_with_spin_orbit_eV": 0.0, "magnetic_order": "ferromagnetic", "kind_of_order_is_decided_in_this_method": false}, "notes_on_the_results": {"notes": ["Both edges belong to the majority spin.", "HSE06's state is the lower of two that were found with the d or f orbitals filled differently, by 6 meV per atom.", "The structure was relaxed as a metal's, since r²SCAN leaves it no gap.", "The remaining notes are on the crystal's structure and ground state.", "The magnetic order is undecided, since the lowest states are too close to rank with confidence.", "A distortion to a lower symmetry strains the crystal by up to 0.6% and shifts atoms by up to 0.02 Å, which is averaged out in the structure that is given.", "Spin–orbit coupling takes the ground state's density of states at the Fermi level from 0.39 to 0.00 per eV per atom."]}, "run_times": {"this_property": ["HSE06 single point with band energies, 3 runs (8 atoms, 75 k-points, spin-polarised): from 1.9 min to 9.8 min (both of those: bands at 7 k-points) on 16 vCPUs (Intel Xeon), summing to 19 min.", "PBEsol+U single point, 2 runs (8 atoms, 16 k-points, spin-polarised): 10 to 12 s each on 4 vCPUs (Intel Xeon).", "PBEsol+U search for the lowest filling of the orbitals (8 atoms, 16 k-points, spin-polarised, light settings): 58 s on 4 vCPUs (Intel Xeon).", "Together these used 5.1 vCPU-hours."]}}